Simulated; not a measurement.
{"formula": "Cs2PbNpS4", "space_group": "P2/m", "property": "relaxed structure and formation energy", "method": {"name": "r²SCAN+rVV10", "program": "dft", "known_error": "On compounds of Pa to Cm in our tests, with or without rVV10, it missed over 50 measured formation enthalpies by 0.07 to 0.08 eV per atom and 147 volumes by 2.2% on average."}, "notes": ["A learned potential took the relaxation's first steps, and DFT finished it. No distortion of lower symmetry was looked for, except any that an order of spins or orbitals brings, so the crystal may be unstable against one.", "The values with spin–orbit coupling rest on a further run, with no atom moved and the spins started along c. All the others leave it out. With Pa to Cm we haven't tested the coupling's effect on the formation energy against measurement, and it can differ much between functionals and between programs.", "The hull is built from a list of measured and predicted phases of these elements, in the same method. Most of those were relaxed by a learned potential and then loosely by DFT, which in a few left the potential's cell as it was.", "In our tests the cohesive energies of Th to Cm missed by up to 1 eV per atom.", "Without spin–orbit coupling, which lowers free atoms of Tl, Pb, Bi and Po, the cohesive energy is too high.", "A label such as Cs1 counts that element's sites, in the structure's order.", "The formation energy is relative to bcc Cs, fcc Pb, α-Np and orthorhombic S₈.", "Our list of phases has no other structure of this formula, so none was compared.", "A partly filled 5f shell has several states in r²SCAN, and a calculation can end in one that is up to 0.1 eV per atom above the lowest, with another gap and another ranking of the magnetic orders.", "The moments on neptunium are the spins alone, without the orbital moment, which opposes the spin and is usually as large or larger. The real moments on neptunium, and their order, may be quite different, or they may vanish.", "Neptunium has no stable isotope, so this crystal is radioactive.", "r²SCAN+rVV10 can choose the wrong magnetic order, or give one to a crystal that really has none."], "values": {"formation_energy_eV_per_atom": -1.488, "energy_above_hull_meV_per_atom": 0, "cohesive_energy_eV_per_atom": 4.22, "band_gap_eV": 1.0, "gap_is_direct": false, "least_direct_gap_eV": 1.07, "density_g_per_cm3": 5.69, "volume_Å3_per_atom": 30.59, "magnetic_order": "antiferromagnetic", "kind_of_order_is_decided_in_this_method": true, "net_moment_μB_per_formula_unit": 0.0, "formation_energy_with_spin_orbit_eV_per_atom": -1.451, "band_gap_with_spin_orbit_eV": 0.95, "dimensions_of_bonding": 3, "is_polar": false, "nearest_neighbours_Å": {"Np–S": 2.67, "Pb–S": 2.96, "Cs–S": 3.39}, "neighbours": {"Cs1": "6 S (4 at 3.56 and 2 at 3.63 Å) [CsS₆ octahedron, angles 72 to 108°]", "Cs2": "6 S (2 at 3.39 and 4 at 3.41 Å)", "Pb": "6 S (4 at 2.96 and 2 at 2.97 Å) [PbS₆ octahedron, angles 79 to 101°]", "Np": "6 S (2 at 2.67 and 4 at 2.78 Å) [NpS₆ octahedron, angles 82 to 98°]", "S1": "1 Np at 2.67 Å, 2 Pb at 2.96 Å and 3 Cs (2 at 3.41 and 1 at 3.63 Å)", "S2": "2 Np at 2.78 Å, 1 Pb at 2.97 Å and 3 Cs (1 at 3.39 and 2 at 3.56 Å)"}, "lowest_mixture_of_other_formulas": [{"formula": "Cs3PbNp2S6", "space_group": "C2/m", "share_of_atoms": 0.5, "formation_energy_eV_per_atom": -1.647, "structure_is_from": "Alexandria"}, {"formula": "Cs3Pb2NpS6", "space_group": "C2/m", "share_of_atoms": 0.5, "formation_energy_eV_per_atom": -1.289, "structure_is_from": "Alexandria"}], "energy_above_that_mixture_meV_per_atom": -20}, "structure": {"cell": {"a": 7.36, "b": 4.182, "c": 8.291, "beta": 106.47}, "sites": [["Cs", "1a", 0, 0, 0], ["Cs", "1e", 0.5, 0.5, 0], ["Pb", "1f", 0, 0.5, 0.5], ["Np", "1g", 0.5, 0, 0.5], ["S", "2m", 0.2594, 0, 0.6876], ["S", "2n", 0.2923, 0.5, 0.3165]], "relaxed_in": "r²SCAN+rVV10", "before_relaxation": {"source": "a calculated one from the Alexandria database", "space_group": "P2/m", "cell": {"a": 7.445, "b": 4.233, "c": 8.333, "beta": 106.71}, "sites": [["Cs", "1a", 0, 0, 0], ["Cs", "1e", 0.5, 0.5, 0], ["Pb", "1f", 0, 0.5, 0.5], ["Np", "1g", 0.5, 0, 0.5], ["S", "2m", 0.2606, 0, 0.6858], ["S", "2n", 0.296, 0.5, 0.3197]]}}, "notes_on_the_results": {"notes": ["Through its 6 S, Pb shares edges with 2 Pb and 4 Np. Through its 6 S, Np shares edges with 4 Pb and 2 Np. That count leaves out Cs.", "The relaxed crystal is itself among the listed phases, one from Alexandria.", "Its gap is called direct or indirect in the zone of the magnetic cell, which is twice as large as the crystal's primitive cell and folds its bands. r²SCAN puts the filled 5f levels of neptunium too high and the empty ones too low, so the real gap may be much wider than r²SCAN's.", "Spin–orbit coupling changes the gap by at most a third, and on average narrows the direct gaps by under a third of the least one, so the bands are taken not to be inverted by it."]}, "run_times": {"relaxation_and_ground_state": ["The learned potential PET-OMat, first guess at the structure, which DFT may not use (8 atoms): 8 s on 4 vCPUs (Intel Xeon).", "r²SCAN+rVV10 single point, 6 runs (8 atoms): from 28 s (80 k-points, light settings) to 71 s (80 k-points, spin-polarised, light settings) on 4 vCPUs, summing to 5.3 min.", "r²SCAN+rVV10 single point, 12 runs (spin-polarised): from 23 s (16 atoms, 40 k-points, light settings) to 80 s (8 atoms, 168 k-points) on 16 vCPUs, summing to 8.3 min.", "r²SCAN+rVV10 relaxation (8 atoms, 80 k-points, spin-polarised, 5 steps): 69 s on 16 vCPUs (AMD EPYC).", "r²SCAN+rVV10 single point with band energies, 3 runs (16 atoms, spin-polarised): from 35 s (18 k-points, bands at 14 k-points) to 1.9 min (80 k-points, bands at 41 k-points) on 16 vCPUs, summing to 4.3 min.", "r²SCAN+rVV10+SOC single point with band energies, 2 runs (16 atoms, 18 k-points): 6.6 min (bands at 14 k-points) and 32 min (with a search for the band edges over many further k-points) on 16 vCPUs (Intel Xeon).", "Together these used 14 vCPU-hours."]}}